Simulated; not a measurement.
{"formula": "InGaP2", "space_group": "I-42d", "property": "electronic permittivity and Born charges", "method": {"name": "HSE06 perturbation theory, with the ions held, on the structure from r²SCAN", "program": "dft", "known_error": "In our tests of HSE06 on 19 crystals without moments, the electronic permittivity was typically 2% from the measured one, and at worst 35% too low."}, "notes": ["The indices and the reflectance, at normal incidence, hold well below the gap and above the vibrations, and the polarisability is by Clausius and Mossotti's relation. A single permittivity is a mean over directions, and the single index and the reflectance follow from the mean electronic permittivity. The principal indices are listed lowest first, and the birefringence is their spread.", "Tensors have x along a and y in the plane of a and b, and a Born tensor is that of the atom at its site's listed position, with a row for each direction of the field.", "The structure's stability wasn't tested in HSE06.", "The remaining notes are on the crystal's structure and ground state.", "The gap in r²SCAN is typically 20 to 30% too narrow, by our tests."], "caution": "The crystal's structure or ground state is in some doubt; see the notes after the results.", "values": {"electronic_permittivity": 9.1, "refractive_index": 3.02, "principal_refractive_indices": [3.002, 3.024, 3.024], "birefringence": 0.022, "reflectance_below_the_gap": 0.252, "electronic_polarisability_Å3_per_formula_unit": 15.9, "electronic_permittivity_tensor": [[9.15, 0, 0], [0, 9.15, 0], [0, 0, 9.01]], "born_charges_e": [{"site": "In", "mean": 2.52, "tensor": [[2.56, -0.08, 0], [0.08, 2.56, 0], [0, 0, 2.43]]}, {"site": "Ga", "mean": 2.32, "tensor": [[2.28, 0.09, 0], [-0.09, 2.28, 0], [0, 0, 2.39]]}, {"site": "P", "mean": -2.42, "tensor": [[-2.41, 0, 0], [0, -2.43, 0.17], [0, 0.11, -2.41]]}]}, "structure": {"cell": {"a": 5.691, "c": 11.277}, "sites": [["In", "4a", 0, 0, 0], ["Ga", "4b", 0, 0, 0.5], ["P", "8d", 0.2771, 0.25, 0.125]], "relaxed_in": "r²SCAN", "starting_structure": "a calculated one from the Alexandria database"}, "ground_state": {"method": "r²SCAN", "program": "dft", "energy_above_hull_meV_per_atom": 12, "magnetic_order": "none"}, "notes_on_the_results": {"notes": ["The remaining notes are on the crystal's structure and ground state.", "Learned potentials relaxed some other structures of this formula and put them higher, and DFT didn't calculate them, so one may still be lower."]}, "run_times": {"this_property": ["HSE06 single point (8 atoms, 3×3×3 k-mesh): 16 s on 16 vCPUs (AMD EPYC).", "HSE06 DFPT permittivity and Born charges with their ground state (8 atoms, 3×3×3 k-mesh, 8×8×8 k-mesh for the field's response in a reduced basis, 3×3×3 k-mesh for the exact exchange in that response): 4.5 min on 32 vCPUs (AMD EPYC).", "Together these used 2.5 vCPU-hours."]}}